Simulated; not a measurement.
{"formula": "CaCu2O4", "space_group": "Pmna", "property": "electronic permittivity and Born charges", "method": {"name": "HSE06 perturbation theory, with the ions held, on the structure from r²SCAN", "program": "dft", "known_error": "In our tests of HSE06 on 19 crystals without moments, the electronic permittivity was typically 2% from the measured one, and at worst 35% too low."}, "notes": ["The indices and the reflectance, at normal incidence, hold well below the gap and above the vibrations, and the polarisability is by Clausius and Mossotti's relation. A single permittivity is a mean over directions, and the single index and the reflectance follow from the mean electronic permittivity. The principal indices are listed lowest first, and the birefringence is their spread.", "Tensors have x along a and y in the plane of a and b, and a Born tensor is that of the atom at its site's listed position, with a row for each direction of the field. An element's sites are numbered in the structure's order.", "The structure's stability wasn't tested in HSE06.", "The remaining notes are on the crystal's structure and ground state.", "In our tests on oxides and fluorides of Cu or Ag that is beyond divalent, the gap in r²SCAN was typically 45 to 65% narrower than HSE06's, which may itself be too wide."], "caution": "Some of these results are doubtful; see the notes after them.", "values": {"electronic_permittivity": 5.29, "refractive_index": 2.3, "principal_refractive_indices": [1.87, 2.481, 2.492], "birefringence": 0.622, "reflectance_below_the_gap": 0.155, "electronic_polarisability_Å3_per_formula_unit": 12.0, "electronic_permittivity_tensor": [[6.16, 0, 0], [0, 3.5, 0], [0, 0, 6.21]], "born_charges_e": [{"site": "Ca", "mean": 2.57, "tensor": [[2.89, 0, 0], [0, 2.56, 1.16], [0, 0.07, 2.25]]}, {"site": "Cu", "mean": 1.93, "tensor": [[2.18, 0, 0], [0, 0.99, 0.39], [0, 1.52, 2.61]]}, {"site": "O1", "mean": -1.54, "tensor": [[-1.68, 0, 0], [0, -1.3, -0.03], [0, 0.66, -1.64]]}, {"site": "O2", "mean": -1.67, "tensor": [[-1.95, 0, 1.13], [0, -0.97, 0], [1.05, 0, -2.09]]}]}, "structure": {"cell": {"a": 5.255, "b": 3.939, "c": 8.232}, "sites": [["Ca", "2a", 0, 0, 0], ["Cu", "4h", 0, 0.3242, 0.3596], ["O", "4f", 0.2681, 0.5, 0], ["O", "4g", 0.25, 0.0998, 0.25]], "relaxed_in": "r²SCAN", "starting_structure": "a calculated one from the Alexandria database"}, "ground_state": {"method": "r²SCAN", "program": "dft", "energy_above_hull_meV_per_atom": 47, "magnetic_order": "none"}, "notes_on_the_results": {"notes": ["Where the gap without exact exchange is narrow or closed, as it is here, HSE06's electronic permittivity can be far off.", "The remaining notes are on the crystal's structure and ground state.", "The crystal lies 47 meV per atom above another structure of this formula, one from the Materials Project in space group I4_1/a."]}, "run_times": {"this_property": ["HSE06 single point (14 atoms, 48 k-points): 13 s on 16 vCPUs (AMD EPYC).", "HSE06 DFPT permittivity and Born charges with their ground state (14 atoms, 48 k-points, further k-points of its own for the field's response): 73 s on 16 vCPUs (AMD EPYC).", "Together these used 23 vCPU-minutes."]}}